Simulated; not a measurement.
{"title": "CH₃F breaking the Si–N back bond of (*N)₂SiF₂, on β-Si₃N₄(0001) with 6.0 F and 6.0 NH per nm² (after 1 HF)", "sort": "cleavage of a back bond", "process": "chemical etching, by neutral molecules or atoms in a vacuum, with no ions, light or solvent", "equation": "(*N)₂SiF₂ + CH₃F(g) → (*N)SiF₃ + *N(CH₃)", "notation": "A star marks an atom that is bound to the rest of the solid, a dot a dangling bond, and (g) one molecule or atom in the gas.", "surface": "β-Si₃N₄(0001) with 6.0 F and 6.0 NH per nm². The surface had already been through (*N)₂(*NH)SiF + HF(g) → (*N)₂SiF₂···*NH₂. Each earlier step gave the lowest such product that a search found, whatever its barrier. The reacting atom also has a dative bond to *NH₂, which the step's equation leaves out.", "molecules": ["CH₃F, fluoromethane"], "series": [{"series": "A molecule breaks one of a surface atom's bonds (the proton's relay: none; the surface: β-Si₃N₄(0001) with 6.0 F and 6.0 NH per nm²; the site: 1; the bond: to *N (a back bond); the atom's end groups: F₂; the atom's bonds to the solid: 2; the earlier steps: 1 × HF)", "what_changes": "the etchant", "here": "CH₃F"}, {"series": "A molecule breaks one of a surface atom's bonds (the etchant: CH₃F; the proton's relay: none; the atom's end groups: F₂; the atom's bonds to the solid: 2; the earlier steps: 1 × HF; the kind of bond: one to the solid)", "what_changes": "the surface and its site", "here": "β-Si₃N₄(0001) with 6.0 F and 6.0 NH per nm²; site 1; (*N)₂SiF₂; bond to *N (a back bond)"}, {"series": "A molecule breaks one of a surface atom's bonds (the etchant: CH₃F; the proton's relay: none; the surface: β-Si₃N₄(0001) with 6.0 F and 6.0 NH per nm²; the site: 1; the atom's end groups at first: F; the kind of bond: one to the solid; the earlier steps' gas: HF)", "what_changes": "the number of earlier steps on that atom", "here": "1, (*N)₂SiF₂, bond to *N (a back bond)"}], "method": {"slab": "The slab was cut from the bulk crystal, with five atomic planes. Its lowest layers are held at the bulk's places, and their cut bonds are capped with H. Its top was annealed with the learned potential PET-MAD-S 1.6, and r²SCAN+rVV10 then chose among several forms. For this record DFT relaxed all but the 60 held atoms of the slab's 143 (Si₄₅N₆₀H₂₈F₁₀), in a periodic cell of 13.16 by 13.16 Å at 120° (1.50 nm²) that is 25 Å high. The cell's sides and the held atoms' places were set beforehand, with our DFT code, another plane-wave PAW code.", "dft": "Plane-wave PAW DFT in VASP 6.6.1, with a cutoff of 500 eV, the Γ point alone, Gaussian smearing of 0.01 eV and a dipole correction. Each gas is one molecule in a box, at the same cutoff. The PAW datasets are VASP's C_GW_new, F_GW_new, H_GW, N_GW_new and Si, whose projectors are applied in real space on slabs. Structures were converged on r²SCAN+rVV10's own forces, to 0.03 eV/Å unless a doubt says otherwise, by our optimiser, in which a learned potential only chooses the next point. Each energy is then a single point from a fresh start, with its total moment held at a whole number. Where a closed shell on a slab had orbitals that polarise easily, or a narrow gap, a start with opposed moments was tried too, and a triplet if that won, if the gap was narrow or, in r²SCAN+rVV10, if one atom had filled and empty levels close together. A molecule with a small gap was tried at other total moments. Other methods began from r²SCAN+rVV10's moments, and on a slab kept an open shell's total. The lowest state is given, and that search can miss a lower one. The values in HSE06-D3(BJ), rev-vdW-DF2 and RPBE are such single points on r²SCAN+rVV10's structures, and not those methods' own minima or saddles. RPBE has no dispersion term, so can put a state that dispersion binds, as it does a large adsorbed molecule, far too high. Short launches in RPBE start each run, seed its spins, and print the charges of r²SCAN+rVV10's orbitals, which they then hold still. Their energies and forces, of which VASP can warn, aren't used. HSE06's exact exchange is on VASP's coarser grid (PRECFOCK = Fast), which by an estimate puts about 1% of such cases off by 0.02 to 0.05 eV, or over 10% of a small value.", "search": "Paths were searched with the potential PET-MAD (PET-MAD-S 1.6, learned from r²SCAN without spin), with D3(BJ) added. From 2 choices of reacting atoms it relaxed 98 poses with the bonds half made, tried to climb from 5 of them to saddles, and drove the bonds from 10 other starts, and found 8 paths, repeats included. 4 of the lowest paths were then tried in DFT. The record gives one that runs downhill from the gas if there is one, and otherwise the lowest, preferring those without side reactions. Each saddle has a negative curvature in DFT, and was followed down on both sides. A lower path, or another reaction altogether, may exist. Any barrier between the gas and the path's start wasn't searched for in DFT. Beside those counts, a second search from 24 new starts, with another learned potential, offered DFT one further path. The path that is given came from it. The lowest product was also sought by a second search, from new starts.", "zero_point_terms": "They are harmonic, from the vibrations of 15 atoms at and around the reacting bonds, with all the others held. DFT's are from central differences of 0.03 Å, which soften the turning of an X–H, so that a free H₂'s or HF's reads up to about 200i cm⁻¹. "}, "known_errors": ["Where 17 saddles from the same search were set against experiments, mostly for small molecules on silicon and metals, r²SCAN+rVV10's energy from the gas was off by 0.38 eV on average (70% of their mean size), and too low in 16. Against seven measured activation energies of eliminations from silanes, halodisilanes and germanes in the gas, r²SCAN+rVV10 with zero-point terms was off by 0.18 eV on average (8%), and missed our mark on the changes between like reactions (0.28 eV off, or about 100% of their mean size). On those molecules ωB97M-V (7%) and CCSD(T) (5%) met our marks. The highest step of one atom's removal didn't predict the measured activation energies of eight whole etches of Si and SiO₂, and missed our mark. Three of those, all by halogens or their atoms, had a stage for which no path to a stable product was found, and the other five were off by 0.8 eV on average (about 80%). These checks, and any counts of repeated searches, are from calculations in our DFT code, another code. The quickest 26 of 28 steps that were searched afresh in both codes had the same sort of outcome, though in one a search found only a part of the path. Their r²SCAN+rVV10 barriers and other energies differed by a mean 0.018 eV (under 2%), and by at most 0.05 eV but for two reaction energies (0.13 and 0.28 eV), whose searches probably found different products. The other 2 weren't compared.", "In a random 44 steps with a whole barrier, a harder search from another seed moved that by a mean 0.04 eV (3%), and lowered no highest saddle by over 0.05 eV, but in two it found only a barrier 0.3 or 0.5 eV (5 or 48%) higher. Of eight with a partial or stray path, it lowered one by 1.05 eV (75% of those barriers' mean). Of 11 with no barrier, it gave a saddle in one. ", "Energies are electronic ones, extrapolated to no smearing, with no zero-point, thermal or entropy terms and no spin–orbit coupling. They hold for this slab and coverage, and the slab's size wasn't varied for this case.", "A surface that earlier steps prepared may not be in its lowest form. "], "reacting_bonds": {"mechanism_searched": "The reacting Si atom gains F, and the N atom from which it parts gains CH₃.", "site_and_mechanism": "directly", "bonds_to_form": ["Si85–F148", "N94–C144"], "bonds_to_break": ["F148–C144", "Si85–N94"]}, "outcome": "One saddle was found on the path.", "values": [{"quantity": "barrier", "definition": "The energy of the saddle less that of the adsorbed complex. The path itself starts 0.11 eV above the latter, and no barrier between those two was calculated.", "eV": {"r²SCAN+rVV10": 2.34, "HSE06-D3(BJ)": 2.72, "rev-vdW-DF2": 2.27, "RPBE": 2.82}, "agreement": "The slab's 3 methods with dispersion span 0.45 eV, or 19% of r²SCAN+rVV10's value.", "zero_point_term_to_add_eV": {"r²SCAN+rVV10": -0.03}}, {"quantity": "saddle's energy from the gas", "definition": "The energy of the saddle less that of the reactants apart. It's negative where the saddle lies below the gas's level.", "eV": {"r²SCAN+rVV10": 2.04, "HSE06-D3(BJ)": 2.48, "rev-vdW-DF2": 2.02, "RPBE": 2.85}, "agreement": "The slab's 3 methods with dispersion agree on the sign, and span 0.46 eV, or 23% of r²SCAN+rVV10's value. RPBE, without dispersion, has the same sign as r²SCAN+rVV10.", "zero_point_term_to_add_eV": {"r²SCAN+rVV10": 0.0}}, {"quantity": "reverse barrier", "definition": "The energy of the saddle less that of the path's end.", "eV": {"r²SCAN+rVV10": 1.89, "HSE06-D3(BJ)": 2.12, "rev-vdW-DF2": 1.68, "RPBE": 1.6}, "agreement": "The slab's 3 methods with dispersion span 0.44 eV, or 23% of r²SCAN+rVV10's value.", "zero_point_term_to_add_eV": {"r²SCAN+rVV10": -0.1}}, {"quantity": "largest rise", "definition": "Each method's own largest rise from one state to a later one, between the reactants and the products, among the states that it calculated. In r²SCAN+rVV10 it's from the adsorbed complex to the saddle.", "eV": {"r²SCAN+rVV10": 2.34, "HSE06-D3(BJ)": 2.72, "rev-vdW-DF2": 2.27, "RPBE": 2.85}, "agreement": "The slab's 3 methods with dispersion span 0.45 eV, or 19% of r²SCAN+rVV10's value.", "zero_point_term_to_add_eV": {"r²SCAN+rVV10": -0.03}}, {"quantity": "adsorption energy", "definition": "The energy of the adsorbed complex less that of the reactants apart. It's negative where the gas binds, before it reacts. Only places near the reacting sites were searched.", "eV": {"r²SCAN+rVV10": -0.3, "HSE06-D3(BJ)": -0.25, "rev-vdW-DF2": -0.25, "RPBE": 0.03}, "agreement": "The slab's 3 methods with dispersion agree on the sign, and span 0.05 eV, or 17% of r²SCAN+rVV10's value.", "zero_point_term_to_add_eV": {"r²SCAN+rVV10": 0.03}}, {"quantity": "reaction energy", "definition": "The energy of the path's end less that of the reactants apart. It's negative where the step releases energy. The product is the minimum in which this path ends, and may not be the lowest.", "eV": {"r²SCAN+rVV10": 0.15, "HSE06-D3(BJ)": 0.36, "rev-vdW-DF2": 0.34, "RPBE": 1.25}, "agreement": "The slab's 3 methods with dispersion agree on the sign, and span 0.21 eV, or 140% of r²SCAN+rVV10's value. RPBE, without dispersion, has the same sign as r²SCAN+rVV10.", "zero_point_term_to_add_eV": {"r²SCAN+rVV10": 0.1}}, {"quantity": "reaction energy to the lowest product found", "definition": "The same equation's energy, to the lowest product of a separate search over sites and conformers, which a learned potential proposed and DFT relaxed. No path to that product was calculated. This case's series take this value. Its route or site: directly. In it Si85 is bonded to F148, F133, F142, N79, N99 and N103; N94 is bonded to C144, Si91 and Si88; C144 is bonded to H146, H147, H145 and N94; F148 is bonded to Si85. The lowest product also has Si85–N103 formed, which its energy includes.", "eV": {"r²SCAN+rVV10": -0.27, "HSE06-D3(BJ)": -0.06, "rev-vdW-DF2": -0.08, "RPBE": 1.02}, "agreement": "The slab's 3 methods with dispersion agree on the sign, and span 0.21 eV, or 78% of r²SCAN+rVV10's value. RPBE, without dispersion, has the opposite sign to r²SCAN+rVV10."}], "rate_constants": {"about": "log₁₀ of rates in s⁻¹ over one saddle at one site, by harmonic transition-state theory. Each takes its method's energies, and r²SCAN+rVV10's quantum vibrations of the atoms that the zero-point terms cover, with those under 50 cm⁻¹ raised to that. The spread is that of the methods with dispersion. It isn't the whole error, since tunnelling, other paths, anharmonic motion and the other atoms' entropy are left out. None is given where a barrier is too low for the theory, or from a molecule that the method binds by under 3kT. They haven't been checked against measurements, and aren't rates of growth or etching.", "tables": [{"of": "From the gas over the saddle. It's for a free site and an ideal gas at 1 Torr, and holds while adsorbed molecules mostly desorb again. None is given where they would mostly fill the site.", "rates": [{"celsius": 25, "log10_per_second": {"r²SCAN+rVV10": -33.6, "HSE06-D3(BJ)": -41.0, "rev-vdW-DF2": -33.3, "RPBE": -47.4}, "spread_in_decades": 7.7}, {"celsius": 250, "log10_per_second": {"r²SCAN+rVV10": -18.7, "HSE06-D3(BJ)": -22.9, "rev-vdW-DF2": -18.5, "RPBE": -26.5}, "spread_in_decades": 4.4}, {"celsius": 600, "log10_per_second": {"r²SCAN+rVV10": -10.5, "HSE06-D3(BJ)": -13.0, "rev-vdW-DF2": -10.4, "RPBE": -15.2}, "spread_in_decades": 2.6}]}, {"of": "From the adsorbed complex over the saddle. The molecule can desorb instead, so this doesn't rank gases by how readily they react.", "rates": [{"celsius": 25, "log10_per_second": {"r²SCAN+rVV10": -28.7, "HSE06-D3(BJ)": -35.2, "rev-vdW-DF2": -27.6, "RPBE": null}, "spread_in_decades": 7.6}, {"celsius": 250, "log10_per_second": {"r²SCAN+rVV10": -12.1, "HSE06-D3(BJ)": -15.8, "rev-vdW-DF2": -11.5, "RPBE": null}, "spread_in_decades": 4.3}, {"celsius": 600, "log10_per_second": {"r²SCAN+rVV10": -3.2, "HSE06-D3(BJ)": null, "rev-vdW-DF2": -2.8, "RPBE": null}}]}, {"of": "Backwards from the path's end over the saddle.", "rates": [{"celsius": 25, "log10_per_second": {"r²SCAN+rVV10": -17.4, "HSE06-D3(BJ)": -21.2, "rev-vdW-DF2": -13.9, "RPBE": -12.5}, "spread_in_decades": 7.3}, {"celsius": 250, "log10_per_second": {"r²SCAN+rVV10": -4.1, "HSE06-D3(BJ)": -6.3, "rev-vdW-DF2": -2.1, "RPBE": -1.3}, "spread_in_decades": 4.2}, {"celsius": 600, "log10_per_second": {"r²SCAN+rVV10": 3.0, "HSE06-D3(BJ)": 1.7, "rev-vdW-DF2": 4.2, "RPBE": 4.7}, "spread_in_decades": 2.5}]}]}, "states": {"about": "All of these are r²SCAN+rVV10's, unless a key names another method. An atom's number is its place in the cell, and a bonded neighbour is any atom within about 1.3 times the sum of the covalent radii, which at a saddle can be a mere contact. Energies count from the surface before the step, with any arriving gas far away. An imaginary wavenumber is from DFT's curvature along a direction that the optimiser's model gave, so its size is roughly a lower limit. Stiff vibrations are the harmonic ones above 1300 cm⁻¹, of the atoms around the reacting bonds alone. A slab's gap and edges are those of the whole thin slab at its k-points, surface states and underside included, so they aren't the material's own. Where a molecule has no bound empty level, its LUMO is a state of its box. The dipole is the whole cell's, and is positive where its positive end is on top. Bader's charges are from VASP's smooth valence density, in basins that critic2 found, and in tests lay up to 0.23 e from those of our DFT code (about 6% of Si's, and 10% of H's). ", "in_order": [{"state": "the surface before the step", "is": "a minimum", "lengths_Å": {"Si85–N94": 1.74}, "stiff_vibrations_per_cm": [1582, 3388, 3413], "bonded_neighbours_Å": {"Si85": "F133 1.65, F142 1.66, N94 1.74, N79 1.82, N99 1.96", "N94": "Si91 1.71, Si88 1.72, Si85 1.74"}, "bader_charges_e": {"Si85": 3.18, "N94": -2.31}, "gap_eV": {"r²SCAN+rVV10": 4.61, "HSE06-D3(BJ)": 5.0}, "band_edges_from_the_vacuum_eV": {"r²SCAN+rVV10": {"highest_filled": -6.47, "lowest_empty": -1.86}, "HSE06-D3(BJ)": {"highest_filled": -7.13, "lowest_empty": -2.13}}, "dipole_e_Å": -1.12}, {"state": "the arriving gas", "is": "a molecule of CH₃F", "lengths_Å": {"F148–C144": 1.39}, "stiff_vibrations_per_cm": [1467, 1481, 1483, 3018, 3108, 3110], "bonded_neighbours_Å": {"C144": "H147 1.09, H145 1.09, H146 1.09, F148 1.39", "F148": "C144 1.39"}, "bader_charges_e": {"C144": 0.56, "F148": -0.67}, "homo_lumo_gap_eV": {"r²SCAN+rVV10": 8.3, "HSE06-D3(BJ)": 9.04}}, {"state": "the adsorbed complex", "is": "a minimum off the path, the lowest that was found with the gas whole, which may lie at another site", "energy_eV": -0.3, "lengths_Å": {"F148–C144": 1.4, "F148–H127": 2.06, "H146–F142": 2.47}, "bonded_neighbours_Å": {"H127": "N103 1.02", "F142": "Si85 1.67", "C144": "H146 1.09, H147 1.09, H145 1.09, F148 1.40", "H146": "C144 1.09", "F148": "C144 1.40"}, "bader_charges_e": {"H127": 0.52, "F142": -0.85, "C144": 0.49, "H146": 0.08, "F148": -0.67, "sum over the atoms from the gas": 0.01}, "gap_eV": {"r²SCAN+rVV10": 4.62, "HSE06-D3(BJ)": 4.99}, "dipole_e_Å": -0.89}, {"state": "the path's start", "is": "a minimum", "energy_eV": -0.19, "lengths_Å": {"Si85–F148": 2.76, "N94–C144": 3.44, "F148–C144": 1.4, "Si85–N94": 1.81}}, {"state": "the saddle", "is": "a saddle", "energy_eV": 2.04, "lengths_Å": {"Si85–F148": 1.77, "N94–C144": 2.39, "F148–C144": 2.05, "Si85–N94": 1.95}, "angles_deg": {"C144–F148–Si85": 110, "N94–Si85–F148": 82, "F148–C144–N94": 67, "Si85–N94–C144": 92}, "imaginary_wavenumber_per_cm": 431, "stiff_vibrations_per_cm": [1415, 1436, 1607, 3130, 3303, 3328, 3340, 3480], "bonded_neighbours_Å": {"Si85": "F133 1.67, F142 1.68, F148 1.77, N79 1.89, N99 1.92, N94 1.95", "N94": "Si91 1.75, Si88 1.76, Si85 1.95", "C144": "H147 1.08, H146 1.08, H145 1.08", "F148": "Si85 1.77"}, "bader_charges_e": {"Si85": 3.22, "N94": -2.08, "C144": 0.04, "F148": -0.76, "sum over the atoms from the gas": -0.25}, "gap_eV": {"r²SCAN+rVV10": 1.6, "HSE06-D3(BJ)": 2.55}, "dipole_e_Å": -0.63}, {"state": "the path's end", "is": "a minimum", "energy_eV": 0.15, "lengths_Å": {"Si85–F148": 1.66, "N94–C144": 1.53, "F148–C144": 2.61, "Si85–N94": 2.66}, "bonded_neighbours_Å": {"Si85": "F142 1.63, F133 1.65, F148 1.66, N79 1.86, N99 1.88", "N94": "C144 1.53, Si91 1.76, Si88 1.77", "C144": "H146 1.08, H145 1.09, H147 1.09, N94 1.53", "F148": "Si85 1.66"}, "bader_charges_e": {"Si85": 3.2, "N94": -1.87, "C144": 0.22, "F148": -0.85, "sum over the atoms from the gas": -0.45}, "gap_eV": {"r²SCAN+rVV10": 4.59, "HSE06-D3(BJ)": 4.99}, "dipole_e_Å": -1.02}]}, "structures": {"about": "Positions in Å of the reacting groups and the atoms that hold them, with the vacuum along +z. The minima and saddles are r²SCAN+rVV10's. The slab is periodic in its plane, so two bonded atoms may be printed a cell apart.", "the path's start": "N79 1.92 1.35 11.60; Si85 1.54 1.98 13.21; Si88 3.83 3.99 12.97; Si91 1.18 5.11 12.96; N94 2.13 3.70 13.16; N99 -0.28 2.58 13.02; F133 2.77 1.53 14.23; F142 0.70 0.71 13.90; C144 1.59 3.30 16.53; H145 2.36 2.53 16.65; H146 1.12 3.55 17.48; H147 2.02 4.19 16.05; F148 0.60 2.79 15.68", "the saddle": "N79 1.90 1.38 11.66; Si85 1.44 1.92 13.40; Si88 3.88 3.99 12.95; Si91 1.18 5.12 12.97; N94 2.18 3.72 13.29; N99 -0.32 2.56 12.99; F133 2.81 1.29 14.12; F142 0.59 0.52 13.75; C144 2.26 3.91 15.67; H145 3.02 3.15 15.77; H146 1.43 3.89 16.37; H147 2.58 4.88 15.33; F148 0.96 2.47 15.02", "the path's end": "N79 1.84 1.31 11.66; Si85 1.23 1.50 13.41; Si88 3.94 4.03 13.00; Si91 1.18 5.24 13.01; N94 2.25 3.96 13.55; N99 -0.31 2.49 12.98; F133 2.68 1.05 14.02; F142 0.29 0.17 13.46; C144 2.33 4.07 15.07; H145 3.04 3.34 15.45; H146 1.37 3.86 15.51; H147 2.67 5.07 15.39; F148 0.82 1.96 14.95"}, "notes_on_the_results": {"doubts": ["The crystal's own narrow channels run straight through the slab, to its held back. Its lowest empty level lies at its back."]}, "run_times": ["search for the lowest product with the learned potential PET-MAD and D3(BJ), 4 runs (143 to 148 atoms): 277 to 959 s each on 16 vCPUs (AMD EPYC).", "r²SCAN+rVV10 relaxation in VASP, with the learned potential PET-MAD choosing the steps (141 atoms): 564 s on 16 vCPUs (AMD EPYC).", "r²SCAN+rVV10 single point in VASP, after a rough start in RPBE, 13 runs (141 to 148 atoms): 264 to 907 s each on 32 vCPUs (AMD EPYC, Intel Xeon).", "r²SCAN+rVV10 relaxation of a molecule in VASP, with the learned potential PET-MAD choosing the steps, 2 runs (2 to 5 atoms): 112 to 391 s each on 8 vCPUs (AMD EPYC).", "r²SCAN+rVV10 single point of a molecule in VASP, after a rough start in RPBE, 2 runs (2 to 5 atoms): 94 to 122 s each on 8 vCPUs (AMD EPYC).", "r²SCAN+rVV10 relaxation in VASP, with the learned potential PET-MAD choosing the steps, 9 runs (143 to 148 atoms): 288 to 1,269 s each on 32 vCPUs (AMD EPYC, Intel Xeon).", "relaxations with the learned potential PET-MAD and D3(BJ) (143 atoms): 330 s on 8 vCPUs (Intel Xeon).", "search for the step's paths with the learned potential PET-MAD and D3(BJ) (148 atoms): 6,509 s on 16 vCPUs (AMD EPYC).", "starts for a second search with the learned potential PET-MAD and D3(BJ) (148 atoms): 616 s on 8 vCPUs (AMD EPYC).", "searches for saddles and their ends with a learned potential, and not DFT (148 atoms): 99 s on one shared H100.", "single points on a second search's paths with the learned potential PET-MAD and D3(BJ) (148 atoms): 84 s on 4 vCPUs (Intel Xeon).", "r²SCAN+rVV10 search for saddles and their ends in VASP, with the learned potential PET-MAD choosing the steps (148 atoms): 9,767 s on 32 vCPUs (AMD EPYC).", "first guesses at the step's saddles with the learned potential PET-MAD and D3(BJ) (148 atoms): 523 s on 16 vCPUs (AMD EPYC).", "relaxations with a learned potential, and not DFT (148 atoms): 51 s on one shared H100.", "checks of the proposed structures with the learned potential PET-MAD and D3(BJ) (148 atoms): 24 s on 8 vCPUs (AMD EPYC).", "rev-vdW-DF2 single point in VASP, after a rough start in RPBE, 5 runs (143 to 148 atoms): 199 to 902 s each on 16 vCPUs (AMD EPYC).", "RPBE single point in VASP, after a rough start in RPBE, 5 runs (143 to 148 atoms): 212 to 891 s each on 16 vCPUs (AMD EPYC, Intel Xeon).", "HSE06-D3(BJ) single point in VASP, after a rough start in RPBE, 5 runs (143 to 148 atoms): 399 to 689 s each on 32 vCPUs (AMD EPYC, Intel Xeon).", "rev-vdW-DF2 single point of a molecule in VASP, after a rough start in RPBE (5 atoms): 35 s on 8 vCPUs (AMD EPYC).", "RPBE single point of a molecule in VASP, after a rough start in RPBE (5 atoms): 16 s on 8 vCPUs (AMD EPYC).", "HSE06-D3(BJ) single point of a molecule in VASP, after a rough start in RPBE (5 atoms): 29 s on 8 vCPUs (AMD EPYC).", "r²SCAN+rVV10 force constants by finite differences in VASP, 4 runs (143 to 148 atoms): 5,787 to 8,411 s each on 32 vCPUs (AMD EPYC, Intel Xeon).", "r²SCAN+rVV10 force constants by finite differences in VASP (5 atoms): 581 s on 8 vCPUs (AMD EPYC)."]}